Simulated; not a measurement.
{"fragment": "Al(CH3CH(CH2)CH3)Cl2", "formula": "AlC4H9Cl2", "abbreviations": {"CH3CH(CH2)CH3": "isobutyl, C4H9"}, "face": "Al₃Ti(110)", "about": "Part of a network of reactions for the thermal atomic layer deposition of Al3Ti on itself. The slab was cut from the crystal at rev-vdW-DF2's lattice (a = 3.833, c = 8.610 Å), and is 8.1 Å thick, with its lowest 57% of atoms held and Al outermost. In rev-vdW-DF2 it had the lowest surface energy of 23 endings of 9 low-index faces that aren't polar, each in its smallest cell, at chemical potentials midway between those of the film's equilibria with its two neighbouring solids. In rev-vdW-DF2's tests of this slab with Cl, CO and an adatom, a finer k-mesh than the energies' moved an energy of adsorption by up to 0.03 eV (1.9%), a wider cell (where the site was the same) by 0.007 eV (0.5%), and more held layers by 0.07 eV (4.5%), where the percentages are of those energies' mean size.", "method": "Plane-wave PAW DFT. rev-vdW-DF2 made the structures and vibrations, from starts that learned potentials proposed, and r²SCAN+rVV10, optB88-vdW and RPBE are single points on those structures. optB88-vdW is close kin to rev-vdW-DF2, so their agreement shows little, and RPBE has no dispersion, so it binds large fragments too weakly. A star marks what is adsorbed. Each fragment is alone in its cell on a clean face, where a film that grows is crowded and rough. Energies are electronic, with no zero-point energy unless they say so. The slab is Al66Ti18, with its lowest 48 atoms held, in a cell of 1.40 nm² by 27.5 Å, with a dipole correction. Its k-mesh is 2×2 shifted for structures and 3×3 shifted for energies, which are extrapolated from a Gaussian smearing of 0.2 eV. Each energy had a search for lower electronic states. rev-vdW-DF2's also tested for a magnet, and the other methods have spin only where it found one. Free molecules and solids were relaxed in rev-vdW-DF2 too, in cells and meshes of their own, and each method has one cutoff for them and the slab. Atoms count as bonded within 1.22 times the sum of their covalent radii plus 0.1 Å, and hollows of different stacking aren't told apart. Wavenumbers are with the slab held still, so by the reduced mass the stretch of a bond to one of its atoms is too low, by up to about half where that atom is much the lighter.", "search": "The learned potential PET-MAD relaxed 112 starts, which were made by docking it at random sites. It then tried 96 changes to the lowest. Another learned potential relaxed 144 more starts. DFT relaxed 4 of the proposed structures.", "known_errors": ["Against 9 binding energies of H, O and small molecules on Ru, Rh and Ir, derived from measurements, the mean absolute error was 0.33 eV (29% of the mean size) in rev-vdW-DF2, 0.49 (43%) in r²SCAN+rVV10, 0.33 (29%) in optB88-vdW and 0.29 (25%) in RPBE. In rev-vdW-DF2, all of them were too strong. RPBE's error is mostly that of NH₃ and two alkanes, which it binds too weakly or not at all. In rev-vdW-DF2, 7 differences between them of over 0.2 eV (0.61 on average) were 25% off, and 100% had the right sign. So rev-vdW-DF2 missed our pass mark (0.2 eV and 25%, with differences under 50% off and 85% right in sign). Trends between faces are barely tested. No measured case had a halogen, a precursor or a large ligand, or was on Mo or a compound.", "In all 26 whole reactions that were checked against tabulated enthalpies (of metal halides, carbonyls and RuO₄), all four methods put the way from the gaseous precursor to the film too far uphill, by a mean 1.6 to 1.9 eV a molecule (47% to 57% of the mean size). Their spread doesn't show this error, and how it's shared among the steps is unknown.", "A random 75 early fragments were searched again, about three times as hard and from another seed. In rev-vdW-DF2 that found a state over 0.1 eV lower (3% of a mean formation energy) in 6 of them, by at most 0.8 eV. The larger ones among them had had about 50 to 65 starts on PET-MAD, where later ones have 112."], "first_starts_that_became_something_else_on_PET-MAD": {"Al(CH3CH(CH2)CH3)* + 2 Cl*": 2, "Al(CH3CH(CH2)CH3)Cl* + Cl*": 2, "AlCl2* + CH3CH(CH2)CH3*": 1}, "adsorption_energy_eV": {"reaction": "Al(CH3CH(CH2)CH3)Cl2(g) → Al(CH3CH(CH2)CH3)Cl2*", "rev-vdW-DF2": -1.92, "r²SCAN+rVV10": -1.99, "optB88-vdW": -1.94, "RPBE": -0.76, "range": "1.23 eV, 74% of their mean size (0.07 eV without RPBE)", "signs": "agree"}, "formation_energy_eV": {"reaction": "Al(solid) + 4 CH4(g) + 2 HCl(g) → Al(CH3CH(CH2)CH3)Cl2* + 4.5 H2(g)", "rev-vdW-DF2": -1.53, "r²SCAN+rVV10": -1.35, "optB88-vdW": -1.8, "RPBE": 0.29, "range": "2.09 eV, 168% of their mean size (0.45 eV without RPBE)", "signs": "differ, but only by RPBE's"}, "desorption": {"about": "Whole, by detailed balance with an ideal gas, assuming that every collision sticks with no barrier, on 15 sites a nm². It may react sooner. The adsorbate's atoms vibrate harmonically on a rigid slab, with imaginary modes and those under 50 cm⁻¹ raised to that, which understates the entropy of what is loosely bound.", "°C": [200, 300, 400], "rev-vdW-DF2_zero_point_change_on_adsorbing_eV": -0.01, "free_energy_of_adsorption_at_10_Pa_eV": {"rev-vdW-DF2": [-0.53, -0.25, 0.02], "r²SCAN+rVV10": [-0.61, -0.33, -0.05], "optB88-vdW": [-0.55, -0.27, 0.0], "RPBE": [0.62, 0.9, 1.18]}, "log10_rate_constant_per_s": {"rev-vdW-DF2": [-1.9, 1.5, 3.9], "r²SCAN+rVV10": [-2.6, 0.9, 3.4], "optB88-vdW": [-2.1, 1.4, 3.8], "RPBE": [10.4, 11.7, 12.6], "range": [13.0, 10.8, 9.2], "range_without_RPBE": [0.7, 0.6, 0.5]}}, "in_rev-vdW-DF2": {"bonded": "Al to 4 Al and 1 Ti; Cl to 1 Al (×2)", "bonds_to_the_slab_Å": {"Al1–Ti(s)": [2.81], "Al1–Al(s)": [2.97, 2.99, 3.0, 3.02], "Cl15–Al(s)": [2.33], "Cl16–Al(s)": [2.35]}, "own_bonds_Å": {"Al1–C2": 1.99, "C2–C5": 1.53, "C5–C7": 1.53, "C5–C11": 1.53, "Al1–Cl15": 2.44, "Al1–Cl16": 2.41}, "bader_charge_e": -1.11, "bader_charges_e": {"Al1": 1.37, "C2": -0.65, "C5": 0.08, "C7": 0.02, "C11": 0.02, "Cl15": -0.87, "Cl16": -0.87}, "work_function_eV": {"clean": 4.3, "with_it": 4.55}, "d_band_centre_of_the_bonded_atoms_when_clean_eV": 1.23, "largest_move_of_a_slab_atom_Å": 0.13, "wavenumbers_cm-1": "34 47 55 60 79 93 114 136 154 173 184 197 238 267 273 278 335 377 416 605 629 806 889 931 937 996 1050 1142 1155 1178 1286 1300 1346 1363 1380 1419 1434 1443 1446 2796 2872 2913 2915 2921 2970 2985 2987 2990", "poses_and_their_eV_above_it_on_the_structures_mesh": [["Al to 4 Al and 1 Ti; Cl to 1 Al (×2)", 0.0], ["Al to 4 Al and 1 Ti; Cl to 1 Al (×2)", 0.05]], "structure_Å": "Al1 0.00 0.00 1.57; C2 -1.37 0.28 3.00; H3 -0.83 0.18 3.96; H4 -1.63 1.36 2.92; C5 -2.65 -0.56 3.03; H6 -3.06 -0.60 1.99; C7 -2.37 -1.99 3.49; H8 -1.62 -2.49 2.85; H9 -1.98 -1.99 4.52; H10 -3.29 -2.60 3.47; C11 -3.73 0.09 3.90; H12 -3.98 1.10 3.55; H13 -3.39 0.17 4.94; H14 -4.67 -0.50 3.89; Cl15 1.49 1.74 2.42; Cl16 1.37 -1.78 2.44; Ti(s) 0.05 -0.02 -1.24; Al(s) 1.46 2.14 0.12; Al(s) -1.31 -2.16 -0.08; Al(s) -1.32 2.14 -0.07; Al(s) 1.46 -2.17 0.12"}, "run_times": ["a search for a fragment's poses with the learned potential PET-MAD (100 atoms): 986 s on 16 vCPUs (Intel Xeon).", "relaxations with a learned potential, and not DFT (100 atoms): 58 s on one shared H100.", "rev-vdW-DF2 relaxation of a slab, 5 runs (84 to 100 atoms): 22 to 594 s each on 16 vCPUs (AMD EPYC, Intel Xeon).", "rev-vdW-DF2 single point on a slab, with a search for lower electronic states, 3 runs (84 to 100 atoms): 15 to 220 s each on 16 vCPUs (AMD EPYC).", "r²SCAN+rVV10 single point on a slab, with a search for lower electronic states, 2 runs (84 to 100 atoms): 85 to 201 s each on 16 vCPUs (AMD EPYC, Intel Xeon).", "optB88-vdW single point on a slab, with a search for lower electronic states, 2 runs (84 to 100 atoms): 29 to 93 s each on 16 vCPUs (AMD EPYC, Intel Xeon).", "RPBE single point on a slab, with a search for lower electronic states, 2 runs (84 to 100 atoms): 21 to 58 s each on 16 vCPUs (AMD EPYC).", "rev-vdW-DF2 force constants of an adsorbate by finite differences in the DFT code, 3 runs (100 atoms): 388 to 741 s each on 16 vCPUs (AMD EPYC)."]}